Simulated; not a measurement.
{"series": "abstraction by a radical, as the crystal changes (reaction: Cl(g) + H* → HCl(g); face: (001)-2×1; cover of the other sites: H)", "what_changes": "the crystal", "about": "These values are gathered from the members' own records, and the series may have further members that aren't given here. A pair of members is compared in the methods that have both. The methods disagree on it if two put it in opposite orders, each by more than any stated margin, and it's otherwise too close to tell if one is within that margin. Signs are counted likewise. A percentage is null where the mean size is within the margin. Agreement between methods doesn't show that they're right.", "quantities": [{"quantity": "the adsorption energy, in eV", "methods_and_checks": [{"for": ["3C-SiC, at a surface Si atom"], "about": "Plane-wave PAW DFT on slabs in the DFT code, with no zero-point terms. A learned potential proposed the structures, r²SCAN+rVV10 converged them, and any other method is a single point on those. This sort of step missed our check against measurements. Against 3 measured activation energies for an H atom to take hydrogen from silicon or diamond, with zero-point terms added and the lowest of our mechanisms for each, r²SCAN+rVV10 was off by 0.15 eV on average (131% of their mean size), and too low in each. Most of that error is diamond's, as silicon has almost no barrier. RPBE has no dispersion term, so can put a state that dispersion binds, as it does a large adsorbed molecule, far too high. The methods' agreement is therefore also counted without it."}, {"for": ["Ge, at a surface Ge atom", "Si, at a surface Si atom", "diamond, at a surface C atom"], "about": "Plane-wave PAW DFT on slabs in the DFT code, with no zero-point terms. A learned potential proposed the structures, r²SCAN+rVV10 converged them, and any other method is a single point on those. This sort of step missed our check against measurements. Against 3 measured activation energies for an H atom to take hydrogen from silicon or diamond, with zero-point terms added and the lowest of our mechanisms for each, r²SCAN+rVV10 was off by 0.15 eV on average (131% of their mean size), and too low in each. Most of that error is diamond's, as silicon has almost no barrier. RPBE has no dispersion term, so can put a state that dispersion binds, as it does a large adsorbed molecule, far too high. The methods' agreement is therefore also counted without it. A value “on a cluster” is a hybrid's on the slab, corrected to the named method on a cluster that is cut from it, and so isn't independent of that hybrid's."}], "members": [{"member": "3C-SiC, at a surface Si atom", "note": "Its own record lists a doubt. In its adsorbed state the surface is already a radical, so the gas has begun to react.", "r²SCAN+rVV10": -1.35, "HSE06-D3(BJ)": -1.29, "rev-vdW-DF2": -1.34, "RPBE": -0.85}, {"member": "Ge, at a surface Ge atom", "note": "Its own record lists a doubt. In its adsorbed state the surface is already a radical, so the gas has begun to react.", "r²SCAN+rVV10": -1.83, "HSE06-D3(BJ)": -1.77, "rev-vdW-DF2": -1.89, "RPBE": -1.41, "ωB97M-V on a cluster": -1.76}, {"member": "Si, at a surface Si atom", "note": "Its own record lists a doubt. In its adsorbed state the surface is already a radical, so the gas has begun to react.", "r²SCAN+rVV10": -1.78, "HSE06-D3(BJ)": -1.79, "rev-vdW-DF2": -1.81, "RPBE": -1.28, "ωB97M-V on a cluster": -1.75}, {"member": "diamond, at a surface C atom", "r²SCAN+rVV10": -0.89, "HSE06-D3(BJ)": -0.58, "rev-vdW-DF2": -1.0, "RPBE": -0.71}], "agreement": {"margin": 0.03, "all methods but RPBE and ωB97M-V on a cluster": {"on_each_member's_sign": {"agree": 4, "disagree": 0}, "on_each_pair's_order": {"agree": 5, "disagree": 0, "too_close_to_tell": 1}}, "all methods": {"on_each_member's_sign": {"agree": 4, "disagree": 0}, "on_each_pair's_order": {"agree": 5, "disagree": 0, "too_close_to_tell": 1}}, "HSE06-D3(BJ) against r²SCAN+rVV10": {"on_each_member's_sign": {"agree": 4, "disagree": 0}, "on_each_pair's_order": {"agree": 5, "disagree": 0, "too_close_to_tell": 1}, "mean_difference": 0.105, "mean_absolute_difference_as_percent_of_the_mean_size": 7.5, "mean_absolute_difference_in_changes_between_members_as_percent_of_their_mean_size": 29.5}, "rev-vdW-DF2 against r²SCAN+rVV10": {"on_each_member's_sign": {"agree": 4, "disagree": 0}, "on_each_pair's_order": {"agree": 6, "disagree": 0}, "mean_difference": -0.0475, "mean_absolute_difference_as_percent_of_the_mean_size": 3.6, "mean_absolute_difference_in_changes_between_members_as_percent_of_their_mean_size": 12.0}, "RPBE against r²SCAN+rVV10": {"on_each_member's_sign": {"agree": 4, "disagree": 0}, "on_each_pair's_order": {"agree": 6, "disagree": 0}, "mean_difference": 0.4, "mean_absolute_difference_as_percent_of_the_mean_size": 27.4, "mean_absolute_difference_in_changes_between_members_as_percent_of_their_mean_size": 32.0}, "ωB97M-V on a cluster against r²SCAN+rVV10": {"on_each_member's_sign": {"agree": 2, "disagree": 0}, "on_each_pair's_order": {"agree": 0, "disagree": 0, "too_close_to_tell": 1}, "mean_difference": 0.05, "mean_absolute_difference_as_percent_of_the_mean_size": 2.8, "mean_absolute_difference_in_changes_between_members_as_percent_of_their_mean_size": 80.0}}}, {"quantity": "the reaction energy, in eV", "methods_and_checks": [{"for": ["3C-SiC, at a surface Si atom"], "about": "Plane-wave PAW DFT on slabs in the DFT code, with no zero-point terms. A learned potential proposed the structures, r²SCAN+rVV10 converged them, and any other method is a single point on those. This sort of step missed our check against measurements. Against 3 measured activation energies for an H atom to take hydrogen from silicon or diamond, with zero-point terms added and the lowest of our mechanisms for each, r²SCAN+rVV10 was off by 0.15 eV on average (131% of their mean size), and too low in each. Most of that error is diamond's, as silicon has almost no barrier. RPBE has no dispersion term, so can put a state that dispersion binds, as it does a large adsorbed molecule, far too high. The methods' agreement is therefore also counted without it."}, {"for": ["Ge, at a surface Ge atom", "Si, at a surface Si atom", "diamond, at a surface C atom"], "about": "Plane-wave PAW DFT on slabs in the DFT code, with no zero-point terms. A learned potential proposed the structures, r²SCAN+rVV10 converged them, and any other method is a single point on those. This sort of step missed our check against measurements. Against 3 measured activation energies for an H atom to take hydrogen from silicon or diamond, with zero-point terms added and the lowest of our mechanisms for each, r²SCAN+rVV10 was off by 0.15 eV on average (131% of their mean size), and too low in each. Most of that error is diamond's, as silicon has almost no barrier. RPBE has no dispersion term, so can put a state that dispersion binds, as it does a large adsorbed molecule, far too high. The methods' agreement is therefore also counted without it. A value “on a cluster” is a hybrid's on the slab, corrected to the named method on a cluster that is cut from it, and so isn't independent of that hybrid's."}], "members": [{"member": "3C-SiC, at a surface Si atom", "note": "Its own record lists a doubt.", "r²SCAN+rVV10": -0.88, "HSE06-D3(BJ)": -0.78, "rev-vdW-DF2": -0.91, "RPBE": -0.95}, {"member": "Ge, at a surface Ge atom", "note": "Its own record lists a doubt.", "r²SCAN+rVV10": -1.43, "HSE06-D3(BJ)": -1.42, "rev-vdW-DF2": -1.54, "RPBE": -1.54, "ωB97M-V on a cluster": -1.38}, {"member": "Si, at a surface Si atom", "note": "Its own record lists a doubt.", "r²SCAN+rVV10": -1.1, "HSE06-D3(BJ)": -1.11, "rev-vdW-DF2": -1.13, "RPBE": -1.13, "ωB97M-V on a cluster": -0.99}, {"member": "diamond, at a surface C atom", "r²SCAN+rVV10": -0.03, "CCSD(T) on a cluster": 0.24, "HSE06-D3(BJ)": 0.08, "rev-vdW-DF2": 0.04, "RPBE": -0.05, "ωB97M-V on a cluster": 0.19}], "agreement": {"margin": 0.03, "all methods but RPBE and ωB97M-V on a cluster and CCSD(T) on a cluster": {"on_each_member's_sign": {"agree": 3, "disagree": 0, "too_close_to_tell": 1}, "on_each_pair's_order": {"agree": 6, "disagree": 0}}, "all methods": {"on_each_member's_sign": {"agree": 3, "disagree": 1}, "on_each_pair's_order": {"agree": 6, "disagree": 0}}, "HSE06-D3(BJ) against r²SCAN+rVV10": {"on_each_member's_sign": {"agree": 3, "disagree": 0, "too_close_to_tell": 1}, "on_each_pair's_order": {"agree": 6, "disagree": 0}, "mean_difference": 0.0525, "mean_absolute_difference_as_percent_of_the_mean_size": 6.7, "mean_absolute_difference_in_changes_between_members_as_percent_of_their_mean_size": 10.2}, "rev-vdW-DF2 against r²SCAN+rVV10": {"on_each_member's_sign": {"agree": 3, "disagree": 0, "too_close_to_tell": 1}, "on_each_pair's_order": {"agree": 6, "disagree": 0}, "mean_difference": -0.025, "mean_absolute_difference_as_percent_of_the_mean_size": 7.0, "mean_absolute_difference_in_changes_between_members_as_percent_of_their_mean_size": 12.2}, "RPBE against r²SCAN+rVV10": {"on_each_member's_sign": {"agree": 3, "disagree": 0, "too_close_to_tell": 1}, "on_each_pair's_order": {"agree": 6, "disagree": 0}, "mean_difference": -0.0575, "mean_absolute_difference_as_percent_of_the_mean_size": 6.7, "mean_absolute_difference_in_changes_between_members_as_percent_of_their_mean_size": 7.0}, "ωB97M-V on a cluster against r²SCAN+rVV10": {"on_each_member's_sign": {"agree": 2, "disagree": 0, "too_close_to_tell": 1}, "on_each_pair's_order": {"agree": 3, "disagree": 0}, "mean_difference": 0.127, "mean_absolute_difference_as_percent_of_the_mean_size": 14.8, "mean_absolute_difference_in_changes_between_members_as_percent_of_their_mean_size": 12.1}}}]}